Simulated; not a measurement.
{"formula": "PdV3O9", "space_group": "C2/c", "property": "Bader charges", "method": {"name": "r²SCAN, with Bader's analysis of the density", "program": "our DFT code", "known_error": "In our tests on over 100 crystals, our DFT code's and VASP's mean charges of an element differed by 0.01 e in the median, and by about 0.3 e at most, in perchlorates, where our DFT code's match a calculation with all the electrons."}, "notes": ["Sites are numbered by element in the order of the structure's list, and are given only where an element's atoms differ by 0.05 e or more.", "A Bader charge is not an oxidation state: in a salt it's usually smaller, and in an alloy it also counts how the atoms share the space.", "Our own script averages the atoms' charges, and gives any maximum of the density on a bond between two like atoms of a non-metal or metalloid to those atoms.", "The remaining notes are on the crystal's structure and ground state.", "r²SCAN can choose the wrong magnetic order, or give one to a crystal that really has none."], "caution": "The crystal's structure or ground state is in some doubt; see the notes after the results.", "structure": {"cell": {"a": 13.896, "b": 7.063, "c": 9.958, "beta": 125.1}, "sites": [["Pd", "4c", 0.25, 0.25, 0], ["V", "4e", 0, 0.4849, 0.25], ["V", "8f", 0.1191, 0.1125, 0.1762], ["O", "4a", 0, 0, 0], ["O", "8f", 0.0705, 0.34, 0.1895], ["O", "8f", 0.0981, 0.3818, 0.9106], ["O", "8f", 0.1572, 0.0107, 0.8387], ["O", "8f", 0.238, 0.1303, 0.1708]], "relaxed_in": "r²SCAN", "starting_structure": "a calculated one from the Alexandria database"}, "values": {"mean_charges_e": {"Pd": 1.52, "V": 2.29, "O": -0.93}, "charges_of_unlike_sites_e": {"O1": -1.05, "O2": -1.03, "O3": -0.9, "O4": -0.86, "O5": -0.88}, "mean_basin_volumes_Å3": {"Pd": 12.0, "V": 7.8, "O": 17.0}}, "ground_state": {"method": "r²SCAN", "program": "our DFT code", "energy_above_hull_meV_per_atom": 41, "magnetic_order": "antiferromagnetic"}, "notes_on_the_results": {"notes": ["The basins leave out 6% of the cell, where the density is under 0.001 electrons per bohr³.", "The remaining notes are on the crystal's structure and ground state.", "Without a U, the gap in r²SCAN of a compound with moments on an open d shell can be several times too narrow."]}, "run_times": {"this_property": ["Our DFT code, r²SCAN single point with Bader charges (52 atoms, 64 k-points, spin-polarised): 3.0 min on 16 vCPUs (AMD EPYC)."]}}